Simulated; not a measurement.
{"formula": "CrFe5", "space_group": "C2/m", "property": "Bader charges", "method": {"name": "r²SCAN, with Bader's analysis of the density", "program": "our DFT code", "known_error": "In our tests on over 100 crystals, our DFT code's and VASP's mean charges of an element differed by 0.01 e in the median, and by about 0.3 e at most, in perchlorates, where our DFT code's match a calculation with all the electrons."}, "notes": ["Sites are numbered by element in the order of the structure's list, and are given only where an element's atoms differ by 0.05 e or more.", "A Bader charge is not an oxidation state: in a salt it's usually smaller, and in an alloy it also counts how the atoms share the space.", "Our own script averages the atoms' charges, and gives any maximum of the density on a bond between two like atoms of a non-metal or metalloid to those atoms.", "Electrons between the atoms, as in an electride, count as an atom's unless the density has a maximum there.", "The remaining notes are on the crystal's structure and ground state.", "r²SCAN puts the magnetic metals Cr, Fe and Co too low in energy beside many of their compounds, so one that has been made can seem unstable, most of all where that element is among its competing phases.", "r²SCAN can give a metal moments that are too large, or that the real one lacks, and can choose the wrong order."], "values": {"mean_charges_e": {"Cr": 0.45, "Fe": -0.09}, "charges_of_unlike_sites_e": {"Fe1": -0.03, "Fe2": -0.11, "Fe3": -0.1}, "mean_basin_volumes_Å3": {"Cr": 11.2, "Fe": 12.0}}, "structure": {"cell": {"a": 9.052, "b": 2.899, "c": 5.717, "beta": 108.61}, "sites": [["Cr", "2a", 0, 0, 0], ["Fe", "2c", 0, 0, 0.5], ["Fe", "4i", 0.3311, 0, 0.1689], ["Fe", "4i", 0.3335, 0, 0.6628]], "relaxed_in": "r²SCAN", "starting_structure": "a calculated one from the Alexandria database"}, "ground_state": {"method": "r²SCAN", "program": "our DFT code", "energy_above_hull_meV_per_atom": 51, "magnetic_order": "ferrimagnetic"}, "notes_on_the_results": {"notes": ["The remaining notes are on the crystal's structure and ground state.", "The crystal's relaxation began in space group Cm with 6 atoms in the primitive cell, and ended within 0.03 Å of the higher symmetry of space group C2/m."]}, "run_times": {"this_property": ["Our DFT code, r²SCAN single point with Bader charges (6 atoms, 1,152 k-points, spin-polarised): 41 s on 16 vCPUs (AMD EPYC)."]}}